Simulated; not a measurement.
{"formula": "Mg2IrAu", "space_group": "P4/mmm", "property": "optical response and colour of a metal", "method": {"name": "r²SCAN", "program": "dft", "known_error": "In our tests on 21 metals, its reflectance near 633 nm missed the measured one by 4 percentage points in the median, but by 19 to 28 in copper, TiN and AuAl₂, and in an earlier test by 38 in VN."}, "notes": ["The spectrum is that of independent particles, without local fields or spin–orbit coupling. The free electrons' damping isn't calculated, but taken as 0.1 eV. The transitions between bands are smeared by 0.1 eV, and their lifetimes, which would smooth peaks and dips, are left out.", "A reflectance is a flat surface's at normal incidence, and the colour is that of its mirror reflection in daylight. They and ε are means over polarisations. The film is free-standing and has that mean ε, and the sunlight is AM1.5G. The sphere is far smaller than the wavelength, and a value for a range is a mean over photon energy. The dip is the lowest clear local minimum from 390 to 750 nm, and its place is only rough.", "r²SCAN puts the filled d bands of Au too high, so any transitions from them begin too low, in a true metal by some tenths of an eV.", "The lowest plasmon is taken as the first energy at which ε₁ rises through zero with an ε₂ under 2, or under 5 if that zero is sharp. The strongest peak of energy loss can lie far higher. Over 8 eV ε₁ often grazes zero, so the plasmon can be many eV wide, and another zero could have counted. Its energy hasn't been tested against measurement."], "caution": "The crystal's structure or ground state is in some doubt; see the notes after the results.", "values": {"unscreened_plasma_energy_of_free_electrons_eV": 5.58, "least_unscreened_plasma_energy_over_polarisations_eV": 5.34, "polarisation_of_plasmon_and_onset": "along c", "lowest_plasmon_eV": 12.64, "interband_onset_eV": null, "reflectance_percent": {"450 nm": 53, "550 nm": 65, "633 nm": 73, "650 nm": 73}, "permittivity_at_633_nm": {"ε1": -18, "ε2": 21}, "dip_in_reflectance": {"wavelength_nm": 460, "reflectance_percent": 52}, "interband_ε2": {"0.5 eV": 33, "0.75 eV": 29, "1 eV": 42, "1.25 eV": 40, "1.5 eV": 29, "2 eV": 19, "3 eV": 13, "5 eV": 4.3}, "plasmonic_quality_−ε1/ε2_at_633_nm": 0.84, "colour_CIELAB": {"L*": 85, "a*": 3, "b*": 11, "C*": 12}, "sunlight_absorbed_by_an_opaque_piece_percent": 33, "daylight_through_a_10_nm_film_percent": 27, "width_of_hyperbolic_range_eV": 0.0, "absorption_of_a_small_sphere_in_water_um2_per_um3": {"400 to 700 nm": 17, "700 to 1350 nm": 3.7}, "mean_interband_ε2_from_800_to_2500_nm": 35}, "structure": {"cell": {"a": 3.234, "c": 6.068}, "sites": [["Mg", "2g", 0, 0, 0.2337], ["Ir", "1c", 0.5, 0.5, 0], ["Au", "1d", 0.5, 0.5, 0.5]], "relaxed_in": "r²SCAN", "starting_structure": "a calculated one from the Alexandria database"}, "ground_state": {"method": "r²SCAN", "program": "dft", "energy_above_hull_meV_per_atom": 0, "magnetic_order": "none"}, "notes_on_the_results": {"notes": ["The free electrons' plasma energy is 5.58 eV (5.3 across c and 6.0 along c). The plasmon is given for light polarised along c, where the crystal conducts best. That polarisation's ε₁ first rises through zero at 2.78 eV, but with an ε₂ of 11 that is too damped to count as a plasmon. The lowest zero that is sharp, or has little loss, is the plasmon at 12.64 eV.", "Up to 8 eV, the mean ε₂ of the transitions between bands has a local peak of 46 at 1.1 eV. For light polarised along c, the ε₂ of the transitions between bands is already over 1 at 0.3 eV, the lowest energy that is looked at, so no onset is given. A clear window, in which it stays under 1 just above the plasmon, is looked for only where the plasmon lies under 5 eV.", "The absorption of a small sphere of it in water has no strong, clear peak between 0.5 and 5 eV, but rises to 115 μm² per μm³ by 5 eV. The sphere's plasmon needs ε₁ near −3.5 and a small ε₂.", "From 7.67 eV to 8 eV, the highest that is looked at, ε₁ is negative for one polarisation and positive for another, and that is the widest of several such stretches. But to count as hyperbolic it has to be larger in size than ε₂ in both, and no such range is 0.05 eV wide. Within that stretch it comes nearest at 7.99 eV, where ε is 0.62 + 3.0i across c and −0.44 + 3.6i along c.", "The remaining notes are on the crystal's structure and ground state.", "Learned potentials relaxed some other structures of this formula and put them higher, and DFT didn't calculate them, so one may still be lower."]}, "run_times": {"this_property": ["r²SCAN single point with independent-particle optics (4 atoms, 968 k-points, 484-point k-mesh for the optics, 54 bands, k·p interpolation between the k-points): 25 s on 4 vCPUs (AMD EPYC)."]}}